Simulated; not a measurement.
{"material": "amorphous Si₄₁H₃₃C₂₆ at 2.101 g/cm³", "family": "covalent amorphous films", "design": {"base": "Si", "second": "C", "second_percent": 26, "third": "H", "third_percent": 33, "fourth": null, "fourth_percent": 0, "packing": 93}, "nominal_atomic_percent": {"C": 26.0, "H": 33.0, "Si": 41.0}, "method": "One cell of this glass, which learned potentials quenched from the melt and DFT then relaxed. One cell's values scatter about the glass's. Springs hindered gas molecules from forming while it was hot, and where there is Si they also hinder any O from bonding to C or H. The density is an input. So fast a quench leaves far more dangling bonds than a real film has, and the composition may really crystallise or unmix. VASP then calculated the cells in r²SCAN+rVV10 at one k-point, without spin. A cell counts as relaxed if no force is over 0.15 eV/Å. A learned potential proposes how the ions follow a strain or a field, and directions in which it slides are pinned. That can leave one cell's modulus a fifth too high. The moduli are Voigt's averages, an upper bound. Neighbours are counted within 0.4 Å of the sum of their covalent radii but not across four-membered rings, and their means are over the atoms other than hydrogen. The mean bond length averages each kind of bond's median, and leaves out bonds to hydrogen. The formation energy is from the elements' crystals and molecules, whose runs had their own cutoff and k-meshes, with no correction. The electrons' responses are plain r²SCAN's. The spectrum is of independent electrons on a finer mesh, with the empty bands raised by HSE06's shift. The index is at 633 nm, from ε∞ in a finite field, with that spectrum's dispersion. A defect's absorption can pull a cell's index below √ε∞.", "check_against_measurements": {"summary": "Against measurements on deposited films, at their measured densities, this method's mean error, and its root-mean-square error in a change, were: Young's modulus 15% high and 31% (9 cases, and 4 with no value); index 31% high and 76% (10 cases, and 7 with no value); dielectric constant κ 4% low and 23% (13 cases, and 1 with no value). Over amorphous materials of all sorts, they were 1% high and 2% for 50 bond lengths, and 1% high and 13% for 53 coordination numbers. The index did no better than predicting no change. No formation energy or thermal conductivity was compared.", "properties": {"Young's modulus": {"bar": "missed, with an error in a change of 31%, against a bar of 22% and 143% for predicting no change", "least_change_taken_as_resolved": "37%"}, "dielectric constant κ": {"bar": "missed, with an error in a change of 23%, against a bar of 15% and 40% for predicting no change", "least_change_taken_as_resolved": "27%"}, "mean bond length": {"bar": "missed, with an error in a change of 2.7% among films, against a bar of 2% and 22% for predicting no change", "least_change_taken_as_resolved": "4%"}, "mean coordination number": {"bar": "missed, with an error in a change of 13% (15% among films), against a bar of 10% and 69% for predicting no change", "least_change_taken_as_resolved": "17%"}}, "failed": {"refractive index": "an error in a change of 76%, against a bar of 3.5% and 18% for predicting no change"}}, "caution": "Some of these results are doubtful; see the notes after them.", "atoms_in_the_cell": {"C": 33, "H": 42, "Si": 52}, "density_g_per_cm3": 2.101, "youngs_modulus_gpa": 92.563, "mean_coordination": 3.953, "mean_bond_length_angstrom": 1.951, "formation_energy_ev_per_atom": 0.11, "pressure_gpa": 0.739, "static_dielectric_constant": 7.81, "refractive_index": 2.518, "bulk_modulus_gpa": 58.47, "shear_modulus_gpa": 37.44, "electronic_dielectric_constant": 5.56, "hse06_gap_between_levels_at_gamma_ev": 1.641, "failures": [], "structure_from_the_learned_potential": {"cubic_cell_side_angstrom": 11.45, "positions_angstrom": {"C": [[1.997, 10.898, 1.345], [8.995, 2.526, 2.649], [5.403, 10.337, 6.067], [3.662, 2.083, 2.386], [3.776, 2.371, 5.427], [9.066, 9.358, 10.894], [8.543, 8.352, 2.674], [5.113, 11.29, 1.425], [6.602, 6.354, 4.62], [1.085, 9.567, 4.338], [6.979, 4.458, 6.582], [10.882, 0.205, 3.253], [8.087, 11.054, 2.059], [6.151, 9.209, 3.448], [4.077, 5.426, 6.106], [4.449, 7.507, 10.049], [6.814, 0.247, 10.109], [6.432, 9.19, 0.435], [7.122, 6.872, 10.196], [3.694, 11.132, 3.933], [0.694, 2.256, 1.682], [3.966, 10.41, 10.418], [8.322, 10.691, 5.158], [5.609, 6.826, 1.742], [4.558, 2.128, 10.723], [6.528, 1.511, 6.967], [4.207, 0.612, 8.147], [6.357, 1.234, 3.927], [6.616, 2.24, 1.108], [3.826, 8.002, 4.266], [4.289, 3.638, 8.075], [11.015, 9.216, 4.759], [1.692, 1.1, 10.118]], "H": [[1.341, 6.803, 4.2], [2.552, 4.257, 1.103], [0.721, 9.923, 9.998], [11.331, 9.374, 1.822], [11.214, 3.826, 6.697], [10.158, 9.458, 10.978], [4.763, 4.176, 1.042], [2.765, 6.986, 1.94], [1.187, 3.819, 10.2], [9.898, 6.725, 4.343], [9.818, 1.066, 0.734], [0.007, 9.333, 7.525], [8.038, 8.139, 5.463], [1.737, 10.752, 8.033], [10.834, 7.153, 6.752], [8.854, 2.59, 5.993], [9.137, 7.833, 8.631], [5.552, 5.733, 1.772], [1.698, 7.656, 9.495], [2.281, 6.299, 11.412], [9.911, 4.898, 11.331], [11.388, 6.76, 0.305], [8.551, 2.908, 8.312], [9.166, 5.906, 5.87], [10.769, 0.191, 6.008], [11.293, 5.79, 9.566], [2.495, 5.754, 8.367], [8.806, 10.746, 8.508], [10.8, 2.435, 9.675], [11.211, 7.418, 2.564], [10.792, 4.733, 2.448], [5.252, 7.751, 6.524], [3.672, 4.592, 3.57], [11.234, 0.093, 0.112], [1.743, 4.024, 3.294], [3.098, 4.464, 10.382], [7.133, 3.014, 9.964], [11.021, 0.099, 8.611], [9.479, 0.583, 10.332], [1.932, 7.883, 6.233], [7.574, 6.987, 7.33], [5.366, 4.751, 10.234]], "Si": [[7.644, 2.658, 3.897], [4.273, 3.728, 9.894], [3.536, 0.775, 9.872], [0.673, 10.326, 2.629], [4.006, 7.63, 2.42], [2.899, 9.572, 0.291], [10.474, 6.147, 10.756], [7.803, 2.869, 7.032], [4.744, 9.663, 4.494], [4.809, 2.695, 1.063], [3.472, 0.222, 2.158], [7.833, 9.92, 3.524], [6.709, 0.256, 5.535], [8.378, 9.244, 6.425], [4.652, 2.083, 7.109], [3.792, 10.543, 7.093], [5.346, 9.548, 1.846], [1.015, 0.826, 0.446], [0.803, 2.624, 9.422], [0.876, 11.147, 9.169], [6.597, 0.704, 2.121], [6.537, 4.449, 4.698], [1.055, 3.218, 7.122], [4.253, 4.094, 4.828], [6.863, 7.463, 3.114], [10.644, 8.604, 6.523], [4.483, 1.435, 4.02], [6.31, 9.556, 7.553], [2.669, 7.462, 10.595], [2.193, 3.231, 2.115], [5.752, 6.437, 9.206], [8.557, 10.952, 9.957], [2.033, 7.992, 4.751], [4.867, 6.901, 5.362], [10.69, 3.264, 2.576], [0.482, 1.733, 3.599], [7.74, 6.103, 6.155], [1.927, 1.776, 5.483], [4.406, 9.155, 9.029], [9.481, 0.794, 2.121], [8.183, 9.43, 1.066], [7.742, 3.658, 1.648], [10.178, 10.928, 4.84], [5.938, 7.528, 11.406], [5.413, 4.95, 7.399], [6.471, 1.944, 10.74], [6.135, 0.264, 8.352], [10.172, 7.896, 3.495], [8.778, 7.61, 10.061], [2.87, 4.721, 7.361], [5.647, 10.695, 11.163], [2.284, 10.907, 5.199]]}}, "structure_relaxed_by_dft": {"cubic_cell_side_angstrom": 11.45, "positions_angstrom": {"C": [[1.966, 10.921, 1.317], [8.986, 2.55, 2.573], [5.422, 10.327, 6.055], [3.622, 2.083, 2.398], [3.78, 2.369, 5.402], [9.047, 9.402, 10.86], [8.538, 8.375, 2.635], [5.09, 11.276, 1.42], [6.611, 6.322, 4.554], [1.088, 9.552, 4.308], [6.981, 4.407, 6.458], [10.862, 0.207, 3.245], [8.059, 11.074, 2.035], [6.158, 9.193, 3.438], [4.122, 5.401, 6.068], [4.475, 7.513, 10.008], [6.79, 0.279, 10.126], [6.41, 9.195, 0.414], [7.158, 6.893, 10.129], [3.69, 11.115, 3.923], [0.689, 2.291, 1.709], [3.946, 10.438, 10.373], [8.325, 10.666, 5.15], [5.646, 6.794, 1.697], [4.548, 2.14, 10.731], [6.552, 1.519, 6.978], [4.21, 0.607, 8.118], [6.355, 1.21, 3.926], [6.54, 2.283, 1.181], [3.839, 7.98, 4.251], [4.311, 3.63, 8.065], [11.018, 9.204, 4.738], [1.713, 1.135, 10.111]], "H": [[1.351, 6.761, 4.171], [2.52, 4.376, 1.302], [1.146, 9.922, 10.325], [11.293, 9.384, 1.782], [11.257, 3.884, 6.656], [10.139, 9.505, 10.971], [4.651, 4.191, 1.031], [2.784, 7.035, 1.901], [0.997, 3.81, 10.194], [9.868, 6.72, 4.297], [9.872, 0.998, 0.72], [11.437, 9.31, 7.504], [7.978, 8.096, 5.416], [1.705, 10.616, 8.136], [10.821, 7.128, 6.74], [9.162, 2.567, 6.619], [9.175, 7.881, 8.594], [5.615, 5.701, 1.743], [1.732, 7.597, 9.446], [2.306, 6.313, 11.424], [9.955, 4.953, 11.344], [11.433, 6.824, 0.287], [8.102, 3.19, 8.573], [9.181, 5.865, 5.786], [10.776, 0.187, 6.013], [11.305, 5.833, 9.553], [2.525, 5.754, 8.317], [8.809, 10.874, 8.503], [10.765, 2.282, 9.499], [11.23, 7.439, 2.545], [10.794, 4.768, 2.497], [5.267, 7.721, 6.521], [3.588, 4.616, 3.562], [11.258, 0.147, 0.055], [1.67, 3.918, 3.463], [3.02, 4.399, 10.349], [7.131, 3.056, 10.08], [10.973, 11.174, 8.99], [9.455, 0.655, 10.39], [1.932, 7.857, 6.211], [7.567, 6.937, 7.242], [5.335, 4.745, 10.268]], "Si": [[7.878, 2.488, 4.118], [4.256, 3.736, 9.887], [3.561, 0.814, 9.842], [0.638, 10.333, 2.606], [4.047, 7.631, 2.386], [2.67, 9.685, 0.052], [10.499, 6.205, 10.752], [7.817, 2.906, 7.144], [4.755, 9.644, 4.486], [4.747, 2.709, 1.079], [3.456, 0.218, 2.149], [7.817, 9.94, 3.497], [6.728, 0.267, 5.523], [8.358, 9.189, 6.373], [4.673, 2.078, 7.079], [3.817, 10.527, 7.063], [5.323, 9.524, 1.853], [1.018, 0.91, 0.453], [0.764, 2.606, 9.365], [0.952, 11.083, 9.325], [6.557, 0.717, 2.141], [6.574, 4.365, 4.497], [1.081, 3.239, 7.086], [4.29, 4.084, 4.757], [6.876, 7.454, 3.069], [10.633, 8.578, 6.494], [4.502, 1.42, 4.013], [6.347, 9.577, 7.537], [2.698, 7.445, 10.57], [2.173, 3.257, 2.215], [5.796, 6.45, 9.124], [8.548, 11.025, 9.965], [2.041, 7.957, 4.724], [4.895, 6.885, 5.329], [10.669, 3.298, 2.595], [0.433, 1.75, 3.595], [7.747, 6.043, 6.06], [1.933, 1.771, 5.456], [4.442, 9.146, 8.992], [9.458, 0.808, 2.1], [8.156, 9.462, 1.038], [7.669, 3.667, 1.805], [10.175, 10.924, 4.838], [5.97, 7.522, 11.364], [5.456, 4.905, 7.338], [6.453, 1.973, 10.812], [6.155, 0.278, 8.347], [10.165, 7.899, 3.463], [8.805, 7.654, 10.023], [2.911, 4.715, 7.322], [5.614, 10.704, 11.17], [2.278, 10.894, 5.192]]}}, "notes_on_the_results": {"known_limit": "A later test found that the cells of amorphous Si₄₁H₃₃C₂₆ at 2.101 g/cm³ (a packing of 93) have partly unmixed. On average, H is 55% of the atoms in a cell's richer half and 14% in the other, where a random mix would give about 40% and 26%. The means over the cells may therefore depend on their size, and needn't be a uniform film's. "}, "run_times": ["melt and quenches on learned NEPs in LAMMPS, and an anneal on PET-MAD-S 1.6, 6 runs (127 to 132 atoms): 4,074 to 4,403 s each on 4 vCPUs (Intel Xeon).", "r²SCAN+rVV10 relaxation in VASP, 5 runs (127 to 132 atoms): 342 to 571 s each on 16 vCPUs (AMD EPYC, Intel Xeon).", "r²SCAN response to a field in VASP, 3 runs (127 to 129 atoms): 659 to 1,112 s each on 16 vCPUs (AMD EPYC, Intel Xeon).", "r²SCAN+rVV10 force constants in VASP, 3 runs (127 to 129 atoms): 350 to 382 s each on 16 vCPUs (AMD EPYC, Intel Xeon).", "r²SCAN+rVV10 elastic constants in VASP, 5 runs (127 to 132 atoms): 723 to 1,223 s each on 16 vCPUs (AMD EPYC).", "HSE06 levels in VASP, 3 runs (127 to 129 atoms): 106 to 156 s each on 16 vCPUs (AMD EPYC, Intel Xeon).", "r²SCAN optical spectrum in VASP, 3 runs (127 to 129 atoms): 291 to 467 s each on 16 vCPUs (AMD EPYC, Intel Xeon)."]}